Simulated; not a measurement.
{"title": "Diffusion of Be through Mo₃Si, by Mo vacancies", "series": ["Be in silicides, on a metal's site", "Guests in Mo₃Si, on the Mo site"], "method": "Plane-wave PAW DFT in our DFT code, in a neutral periodic cell of the ideal crystal, of fixed size, at 0 K, with no zero-point energy or spin–orbit coupling. The learned potential PET-MAD-S 1.6 proposed starting structures, and gives none of the values. r²SCAN relaxed them with quicker settings: a 2×2×2 k-mesh, a smearing of 0.2 eV, coarser grids, larger cores for a host's late metals, and plane waves that fade out around 390 eV. r²SCAN's energies are single points at those structures, on a 5×5×5 mesh (interpolated from a coarser one) with that cutoff at 450 eV and a search for lower electronic and magnetic states, and are extrapolated from a smearing of 0.1 eV to none. PBEsol, RPBE and optB86b-vdW gave single points on the coarse mesh, with spin only where r²SCAN has moments and with those structures stretched to each one's own lattice, and take r²SCAN's correction for the mesh.", "search": "The potential found 12 forms and tried 60 paths between them. r²SCAN then made 14 relaxations, screened the saddles that could matter by single points, and made 5 climbing-image elastic bands, from bent starts. No saddle's vibrations were calculated. The search allows one vacancy, within 4.6 Å of the guest, and at most one host atom on a wrong site, so it leaves out clusters of vacancies. This is diffusion through the perfect lattice, while in a real film grain boundaries are often much faster.", "definitions": "The migration barrier is the highest saddle of the lowest path found on which the guest can travel without end, over the defect's lowest form. The pair has to travel as a whole, so the vacancy must also get round the guest, or leave it and come back. A binding energy is positive where the two attract. The activation energies are the highest saddle over the lone guest on its site, with and without the cost of making the vacancy, and hold at low temperature while few guests are paired. But where a vacancy costs less than the binding energy, most guests on these sites are paired in equilibrium, so the one with equilibrium vacancies counts from the pair, and equals the migration barrier. Clusters aren't allowed for. A guest that prefers another sort of site has to pay that difference too. A removed host atom goes to a reservoir at either of two limits. Each is where the host meets that pure element (body-centred cubic Mo; diamond-cubic Si) or, if that comes first, where the other element's vacancies cost nothing. Each method has its own limits, which are named as in r²SCAN. These are outer bounds, which ignore antisites, the host's other compounds and any that the guest would form. A relaxation volume is by how much the defect would swell a free crystal, and directions are on the conventional cell's three axes.", "known_errors": "Against measurements, the main method's activation energies with equilibrium vacancies, taken at a pure element's chemical potential or midway between the two and not at these records' narrower limits, were 51% off on average (2.25 eV, and at worst 101% too high, for Mo in MoSi₂) for 10 cases in TiC, ZrC, NbC, NiAl, MoSi₂, TiSi₂, CoSi₂ and TiN, and 9 were too high. That misses our mark for the values. The other functionals erred alike. The cell's size and the search's limits explain a part. The rest, which wasn't tested, is probably that real samples are off stoichiometry, and diffuse by clusters of defects or along boundaries. So diffusion in a real film may be many decades faster. The barrier wasn't checked apart from the other terms. In tests, a final mesh 1.6 times as dense moved 9 barriers by 0.01 eV on average (0.4% of their size, and 0.03 eV at most), and 21 vacancies' formation energies by 0.03 eV on average (1.4% of their size, and 0.13 eV at most). Cells of twice the size moved 14 barriers by 0.09 eV on average (3.0% of their size, and 0.39 eV at most), and 12 vacancies' formation energies by 0.07 eV on average (2.3% of their size, and 0.29 eV at most). VASP in our DFT code's place moved 7 barriers by 0.01 eV on average (0.3% of their size, and 0.02 eV at most), and 4 vacancies' formation energies by 0.01 eV on average (0.3% of their size, and 0.02 eV at most). The search can miss a lower path or form. Of 53 routes that a test searched again, twice as hard and with other potentials, 4 ended with a saddle or a resting form over 0.1 eV lower, and 2 with one that much higher, by up to 23% of the barrier. Binding energies are less sure in proportion. The denser mesh moved 7 of them by 0.03 eV on average (9% of their size, and 0.06 eV at most), and the larger cells moved 10 by 0.04 eV (10%, and 0.14 eV at most).", "doubts": ["Some of these results are doubtful; see the notes after them."], "host": {"name": "Mo₃Si", "structure": "Cr₃Si type (A15)", "space_group": "Pm-3n (223)", "r²SCAN lattice constants, Å": [4.884, 4.884, 4.884], "r²SCAN bulk modulus, GPa": 264, "supercell": "128 sites, at least 13.81 Å from their images", "formation energy, eV per atom": {"r²SCAN": -0.33, "PBEsol": -0.37, "RPBE": -0.31, "optB86b-vdW": -0.31}, "r²SCAN mean Bader charges, e": {"Mo": 0.21, "Si": -0.62}, "r²SCAN chemical potentials, in eV from the pure elements'": {"Mo-rich": {"Mo": 0.0, "Si": -1.32}, "Si-rich": {"Mo": -0.44, "Si": 0.0}}}, "values": {"migration barrier, eV": {"r²SCAN": 1.52, "PBEsol": 1.48, "RPBE": 1.32, "optB86b-vdW": 1.35}, "vacancy's formation energy, eV": {"against pure Mo": {"r²SCAN": 2.22, "PBEsol": 2.33, "RPBE": 2.03, "optB86b-vdW": 2.16}, "Mo-rich": {"r²SCAN": 2.22, "PBEsol": 2.33, "RPBE": 2.03, "optB86b-vdW": 2.16}, "Si-rich": {"r²SCAN": 1.78, "PBEsol": 1.83, "RPBE": 1.62, "optB86b-vdW": 1.75}}, "activation energy with equilibrium vacancies, eV": {"Mo-rich": {"r²SCAN": 3.68, "PBEsol": 3.77, "RPBE": 3.3, "optB86b-vdW": 3.47}, "Si-rich": {"r²SCAN": 3.24, "PBEsol": 3.28, "RPBE": 2.89, "optB86b-vdW": 3.06}}, "binding energy of the lowest pair, eV": {"r²SCAN": 0.06, "PBEsol": 0.04, "RPBE": 0.05, "optB86b-vdW": 0.04}, "activation energy at a fixed concentration of vacancies, eV": {"r²SCAN": 1.46, "PBEsol": 1.45, "RPBE": 1.27, "optB86b-vdW": 1.31}, "r²SCAN binding energy of a pair 4.57 Å apart, eV": 0.01, "the path's highest hop that moves the guest": {"in which": "the guest moves 3.57 Å", "its top over the lowest pair, eV": {"r²SCAN": 0.42, "PBEsol": 0.46, "RPBE": 0.39, "optB86b-vdW": 0.36}}, "directions": "That barrier is for travel in all three dimensions.", "agreement": "r²SCAN, PBEsol, RPBE and optB86b-vdW put the migration barrier from 1.32 to 1.52 eV, a spread of 13% of r²SCAN's value."}, "rates": {"about": "Each is log₁₀ of a rate in s⁻¹, as ν exp(−E/kT) with that functional's energy. ν is 2.9 THz, the frequency in a sine-shaped well of the limiting hop's r²SCAN height, length and mass. That leaves out the entropy and the number of equivalent hops, which can add two or more decades, and an error of 0.1 eV is 0.75 decades at 400 °C.", "one pair's passages over the highest saddle": {"100 °C": {"r²SCAN": -8.0, "PBEsol": -7.6, "RPBE": -5.4, "optB86b-vdW": -5.7}, "400 °C": {"r²SCAN": 1.1, "PBEsol": 1.4, "RPBE": 2.6, "optB86b-vdW": 2.4}, "800 °C": {"r²SCAN": 5.3, "PBEsol": 5.5, "RPBE": 6.3, "optB86b-vdW": 6.1}}}, "the lowest form, in r²SCAN": {"form": "The guest is on a site of Mo, 0.33 Å from its centre. Empty site: Mo (3.3 Å from the guest).", "guest's nearest atoms' distances, Å": {"Mo": [2.4, 2.42, 2.69, 2.73, 2.82, 2.94, 3.02, 3.03], "Si": [2.47, 2.51, 2.83, 3.01]}, "guest's Bader charge, e": 1.45, "guest's Bader volume, Å³": 3.0, "guest's moment, μB": 0.0, "relaxation volume, Å³": -9.5, "atoms around the guest (x y z from it, Å)": "Mo 2.38 0.17 0.27; Mo -2.39 0.20 0.30; Si -1.24 0.17 -2.13; Si 1.18 -2.19 0.28; Mo 1.19 -1.05 -2.17; Mo -1.24 -2.24 -0.95; Mo 1.19 1.40 -2.15; Si 1.18 2.55 0.29; Mo -1.25 -2.21 1.49; Si -1.26 0.20 2.73; Mo -1.24 2.59 -0.94; Mo 1.18 -0.85 2.66; Mo -1.28 2.63 1.50"}, "the highest saddle, in r²SCAN": {"on a hop in which": "an atom of Mo moves 3.04 Å", "that atom's nearest atoms' distances, Å": {"Si": [2.4, 2.4], "Be": [2.55], "Mo": [2.62, 2.63, 2.8, 2.85, 2.98, 3.03]}, "guest's nearest atoms' distances, Å": {"Si": [2.37, 2.38], "Mo": [2.39, 2.4, 2.52, 2.53, 2.55, 2.89, 2.91, 3.06]}, "guest's Bader charge, e": 1.34, "guest's Bader volume, Å³": 3.0, "guest's moment, μB": 0.0, "relaxation volume, Å³": -9.0, "atoms around the guest (x y z from it, Å)": "Si -1.22 0.41 -2.00; Si 1.21 -2.00 0.43; Mo 2.31 0.45 0.44; Mo -2.31 0.43 0.46; Mo 1.22 -0.83 -2.04; Mo -1.23 -2.05 -0.82; Mo 0.04 1.78 1.83; Mo 1.24 1.61 -2.06; Mo -1.24 -2.07 1.63; Mo -1.16 2.77 -0.56; Mo 1.17 -0.58 2.80; Si 1.38 2.98 0.24; Si -1.39 0.23 2.98"}, "path": {"about": "Energies here are r²SCAN's with the quicker settings, over form A, which is the lowest with the final ones. These hops can be repeated without end, and each round advances the guest by 2.44 Å along [0 0 1] on average.", "forms": {"A": {"energy, eV": 0.0, "form": "The guest is on a site of Mo, 0.33 Å from its centre. Empty site: Mo (3.3 Å from the guest)."}}, "hops": [{"from": "A", "to": "A", "in which": "an atom of Mo moves 3.04 Å", "top, eV": 1.49}, {"from": "A", "to": "A", "in which": "an atom of Mo moves 2.06 Å", "top, eV": 0.99}, {"from": "A", "to": "A", "in which": "an atom of Mo moves 3.04 Å", "top, eV": 1.49}, {"from": "A", "to": "A", "in which": "the guest moves 3.57 Å", "top, eV": 0.4}]}, "notes_on_the_results": {"doubts": ["A host atom's hop limits the path, and atoms can take wrong sites well under its top. Cycles with two host atoms on wrong sites weren't tried, so the barrier is an upper bound."]}, "run_times": ["r²SCAN relaxation of the perfect supercell, in our DFT code (128 atoms): 153 s on 16 vCPUs (Intel Xeon).", "r²SCAN single points at the full cutoff, on the fine mesh with a search for lower electronic states, and on the coarse mesh, in our DFT code, 7 runs (127 to 128 atoms): 41 to 55 s each on one H100.", "single points in PBEsol, RPBE, optB86b-vdW, in our DFT code, 4 runs (127 to 128 atoms): 12 to 35 s each on one H100.", "relaxations of a reference crystal or molecule in each functional, in our DFT code, 8 runs (1 to 8 atoms): 5 to 21 s each on 8 vCPUs (AMD EPYC, Intel Xeon).", "a search for forms and paths with the learned potential PET-MAD-S 1.6, which only proposes structures (127 atoms): 1,106 s on 8 vCPUs (Intel Xeon).", "a stretch of the search for the lowest path, which is many r²SCAN relaxations and elastic bands, in our DFT code (127 atoms): 249 s on one H100.", "a search for single sites' forms with the learned potential PET-MAD-S 1.6, which only proposes structures, 2 runs (127 to 128 atoms): 138 to 691 s each on 4 vCPUs (AMD EPYC).", "r²SCAN relaxations of one site, in our DFT code, 2 runs (127 to 128 atoms): 131 to 208 s each on 8 vCPUs (AMD EPYC, AMD EPYC 9755)."]}